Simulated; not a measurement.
{"material": "Pt₃Sn on β-Ga₂O₃(001)", "family": "contacts to zinc oxide and gallium oxide", "design": {"semiconductor": "beta-Ga2O3", "face": "(001)", "contact": "Pt3Sn"}, "name": "Pt₃Sn on β-Ga₂O₃(001)", "semiconductor": "beta-Ga2O3", "semiconductor_face": "(001)", "contact": "Pt3Sn", "contact_structure": "relaxed from COD 1523555", "contact_space_group": "Pm-3m", "spin": "none, so any magnetic order is left out", "terminating_element": null, "segregated_element": null, "method": "Periodic cells of alternating semiconductor and contact, each with two interfaces and its own orientation of the contact, which takes the strain. The learned potential PET-MAD chose each cell's endings and arrangement. The DFT code then relaxed all but the semiconductor's middle in r²SCAN (PAW, 480 eV). A barrier joins r²SCAN's Fermi level to the bulk's HSE06 band edges through the electrostatic potential in that middle. It and the interface energy are means of the cell's two interfaces. The interface energy is against the bulk semiconductor and the strained contact, whose strain energy is the learned potential's, at the chemical potentials given, and against the pure element for any added atoms. A relaxation has settled once its forces are under 0.12 eV/Å and the next step promises under 0.03 eV, or once they are under 0.35 eV/Å and two steps have gained under 0.03 eV.", "check_against_measurements": {"summary": "This method failed its comparison with measurements on such contacts. Against published electron barriers of 28 contacts on ZnO and β-Ga₂O₃, it was 0.57 eV off (root mean square), and 0.28 eV too low on average. The difference between two contacts was 0.75 eV off, which is worse than the 0.25 eV of predicting none, as it makes barriers vary with the metal far more than measured ones do. Compounds and interface energies are unchecked. That comparison came before the search was made to favour stoichiometric faces, and a rerun of most of its cases was still worse than predicting none. The calculated gaps of ZnO and β-Ga₂O₃ are only 2.50 and 4.19 eV, against a measured 3.35 (as quoted in Allen's thesis, University of Canterbury, 2008) and 4.88 (as quoted by Mock et al., Physical Review B 96, 245205, 2017), so hole barriers are probably too low. So these values are this method's, and aren't known to be a real contact's.", "properties": {}}, "notes": ["with one cell, the barrier is that of the arrangement found, and another search could give a different one", "every interface is clean and at 0 K; the search lets the outer 3 to 4 Å of each crystal mix, which for a reactive metal can take up most or all of the contact, as that may be only 11 Å thick", "the search is short and can miss the lowest arrangement, and the barriers have no image lowering or band bending", "the k-mesh is shifted to leave out the zone's centre, so states at a band's very edge aren't sampled; a negative barrier means that the Fermi level lies in the band, and its size is rough"], "caution": "Some of these results are doubtful; see the notes after them.", "electron_barrier_eV": 0.79, "hole_barrier_eV": 3.39, "hse06_band_gap_eV": 4.19, "interface_energy_J_per_m2": 0.78, "values_are": "means over the cells", "cells_without_a_result": 0, "barrier_standard_error_eV": 0.28, "barrier_standard_error_is": "from the difference between a cell's two interfaces", "chemical_potentials_against_the_elements_eV": {"Ga": -2.61, "O": -1.74, "Pt": -0.28, "Sn": -0.85}, "cells": [{"contact_face": "(110)", "contact_strains_percent": [6.7, 1.5], "area_angstrom2": 74.5, "formula": "Ga64O104Pt35Sn18", "electron_barrier_eV": 0.79, "hole_barrier_eV": 3.39, "interface_energy_J_per_m2": 0.78, "rough_electron_barriers_at_the_semiconductors_upper_and_lower_faces_from_the_field_in_its_middle_eV": [0.52, 1.07], "k_mesh": [4, 2, 1], "largest_force_eV_per_angstrom": 0.051, "relaxation_settled": true, "thickest_mixed_layer_angstrom": 0.0, "contact_atoms": 53, "contact_atoms_over_3.6_angstrom_from_the_semiconductors": 33, "structure_from_the_learned_potential": {"lattice_angstrom": [[-6.077, 0.0, 0.0], [0.0, -12.256, 0.0], [-2.572, 4.658, 37.04]], "species": ["Pt", "Pt", "Sn", "Pt", "Sn", "Sn", "Pt", "Pt", "Pt", "Pt", "Pt", "Pt", "Pt", "Sn", "Pt", "Sn", "Sn", "Sn", "O", "O", "O", "O", "O", "O", "O", "O", "Ga", "Ga", "Ga", "Ga", "O", "O", "O", "O", "Ga", "Ga", "Ga", "Ga", "O", "O", "O", "O", "O", "O", "O", "O", "Ga", "Ga", "Ga", "Ga", "O", "O", "O", "O", "Ga", "Ga", "Ga", "Ga", "O", "O", "O", "O", "O", "O", "O", "O", "Ga", "Ga", "Ga", "Ga", "O", "O", "O", "O", "Ga", "Ga", "Ga", "Ga", "O", "O", "O", "O", "O", "O", "O", "O", "Ga", "Ga", "Ga", "Ga", "O", "O", "O", "O", "Ga", "Ga", "Ga", "Ga", "O", "O", "O", "O", "O", "O", "O", "O", "Ga", "Ga", "Ga", "Ga", "O", "O", "O", "O", "Ga", "Ga", "Ga", "Ga", "O", "O", "O", "O", "O", "O", "O", "O", "Ga", "Ga", "Ga", "Ga", "O", "O", "O", "O", "Ga", "Ga", "Ga", "Ga", "O", "O", "O", "O", "O", "O", "O", "O", "Ga", "Ga", "Ga", "Ga", "O", "O", "O", "O", "Ga", "Ga", "Ga", "Ga", "O", "O", "O", "O", "O", "O", "O", "O", "Ga", "Ga", "Ga", "Ga", "O", "O", "Ga", "Ga", "O", "O", "Ga", "Ga", "O", "O", "O", "O", "O", "O", "O", "O", "Sn", "Sn", "Sn", "Sn", "Sn", "Pt", "Pt", "Pt", "Pt", "Pt", "Pt", "Sn", "Sn", "Pt", "Pt", "Sn", "Pt", "Pt", "Pt", "Pt", "Pt", "Pt", "Pt", "Pt", "Sn", "Pt", "Sn", "Pt", "Sn", "Pt", "Pt", "Pt", "Pt", "Pt", "Pt"], "cartesian_positions_angstrom": [[-1.841, -6.428, -16.042], [-1.573, -10.505, -15.936], [-4.853, -10.448, -15.922], [-2.081, -2.092, -15.579], [-4.849, -2.528, -15.498], [-4.827, -6.407, -15.464], [-0.411, -8.308, -14.67], [-3.201, -8.468, -14.673], [-3.184, -4.648, -14.344], [-0.188, -0.288, -14.4], [-0.461, -4.609, -14.322], [-3.102, -11.958, -14.29], [-5.043, -10.112, -13.26], [-1.428, -2.493, -13.074], [-5.981, -6.643, -12.703], [-2.539, -6.917, -12.623], [-1.483, -10.748, -12.575], [-4.539, -0.754, -12.397], [-4.787, -8.386, -11.965], [-1.866, -8.809, -11.794], [-3.022, -2.105, -11.808], [-5.996, -2.083, -11.713], [-1.569, -11.846, -10.777], [-2.934, -6.197, -10.744], [-6.005, -6.052, -10.71], [-4.589, -12.138, -10.62], [-4.646, -8.865, -10.184], [-2.996, -2.799, -10.077], [-6.018, -2.848, -10.024], [-1.623, -8.975, -9.964], [-1.487, -3.822, -10.032], [-4.488, -3.832, -9.929], [-0.044, -9.89, -9.817], [-3.192, -9.89, -9.723], [-4.49, -5.75, -9.6], [-1.448, -5.728, -9.57], [-0.054, -11.786, -9.506], [-3.063, -11.777, -9.489], [-3.014, -1.425, -8.847], [-0.034, -1.439, -8.829], [-4.553, -7.57, -8.831], [-1.507, -7.578, -8.784], [-3.02, -5.509, -8.176], [0.001, -5.504, -8.144], [-1.534, -11.634, -8.105], [-4.583, -11.66, -8.08], [-6.062, -7.386, -7.407], [-3.03, -7.387, -7.404], [-1.53, -1.284, -7.402], [-4.574, -1.263, -7.389], [-1.53, -3.21, -7.182], [-4.568, -3.191, -7.165], [-6.069, -9.303, -7.089], [-3.022, -9.298, -7.063], [-3.051, -4.198, -6.826], [-4.547, -10.298, -6.796], [-0.008, -4.195, -6.81], [-1.506, -10.3, -6.774], [-4.548, -7.01, -6.262], [-3.044, -0.93, -6.267], [-1.511, -7.009, -6.256], [-0.019, -0.929, -6.262], [-4.556, -10.781, -5.03], [-3.041, -4.629, -5.049], [-1.516, -10.793, -5.022], [-0.001, -4.631, -5.039], [-4.557, -7.505, -4.484], [-3.038, -1.377, -4.484], [-1.519, -7.505, -4.484], [0.0, -1.377, -4.484], [-4.557, -2.371, -4.196], [-3.038, -8.498, -4.196], [-1.519, -2.371, -4.196], [0.0, -8.498, -4.196], [-4.557, -4.28, -3.866], [-3.038, -10.408, -3.866], [-1.519, -4.28, -3.866], [0.0, -10.408, -3.866], [-4.557, -6.171, -3.178], [-3.038, -0.043, -3.178], [-1.519, -6.171, -3.178], [0.0, -0.043, -3.178], [-4.557, -10.242, -2.462], [-3.038, -4.115, -2.462], [-1.519, -10.242, -2.462], [0.0, -4.115, -2.462], [-4.557, -12.133, -1.775], [-3.038, -6.005, -1.775], [-1.519, -12.133, -1.775], [0.0, -6.005, -1.775], [-4.557, -1.787, -1.445], [-3.038, -7.915, -1.445], [-1.519, -1.787, -1.445], [0.0, -7.915, -1.445], [-4.557, -8.908, -1.156], [-3.038, -2.78, -1.156], [-1.519, -8.908, -1.156], [0.0, -2.78, -1.156], [-4.557, -5.652, -0.616], [-3.038, -11.78, -0.616], [-1.519, -5.652, -0.616], [0.0, -11.78, -0.616], [-4.557, -9.376, 0.616], [-3.038, -3.248, 0.616], [-1.519, -9.376, 0.616], [0.0, -3.248, 0.616], [-4.557, -6.119, 1.156], [-3.038, -12.247, 1.156], [-1.519, -6.119, 1.156], [0.0, -12.247, 1.156], [-4.557, -0.985, 1.445], [-3.038, -7.113, 1.445], [-1.519, -0.985, 1.445], [0.0, -7.113, 1.445], [-4.557, -2.894, 1.775], [-3.038, -9.022, 1.775], [-1.519, -2.894, 1.775], [0.0, -9.022, 1.775], [-4.557, -4.785, 2.462], [-3.038, -10.913, 2.462], [-1.519, -4.785, 2.462], [0.0, -10.913, 2.462], [-4.557, -8.857, 3.178], [-3.038, -2.729, 3.178], [-1.519, -8.857, 3.178], [0.0, -2.729, 3.178], [-4.557, -10.747, 3.866], [-3.038, -4.619, 3.866], [-1.519, -10.747, 3.866], [0.0, -4.619, 3.866], [-4.557, -0.401, 4.196], [-3.038, -6.529, 4.196], [-1.519, -0.401, 4.196], [0.0, -6.529, 4.196], [-4.557, -7.522, 4.484], [-3.038, -1.394, 4.484], [-1.519, -7.522, 4.484], [0.0, -1.394, 4.484], [-4.556, -4.244, 5.026], [-3.038, -10.386, 5.053], [-1.52, -4.248, 5.027], [0.0, -10.386, 5.054], [-4.556, -8.028, 6.27], [-3.041, -1.81, 6.268], [-1.52, -8.027, 6.272], [0.002, -1.814, 6.268], [-4.556, -4.735, 6.772], [-1.515, -4.734, 6.777], [-3.036, -10.823, 6.825], [0.001, -10.819, 6.829], [-6.073, -5.746, 7.084], [-3.037, -5.731, 7.119], [-1.517, -11.797, 7.188], [-4.556, -11.792, 7.193], [-4.557, -1.451, 7.39], [-1.519, -1.458, 7.389], [-3.039, -7.661, 7.418], [-0.001, -7.67, 7.417], [-1.526, -3.36, 8.048], [-4.554, -3.365, 8.054], [-3.038, -9.544, 8.22], [-0.0, -9.541, 8.223], [-4.547, -7.487, 8.829], [-1.538, -7.481, 8.839], [-3.033, -1.291, 8.828], [-6.072, -1.292, 8.822], [-6.061, -3.185, 9.42], [-3.043, -3.181, 9.431], [-4.55, -9.35, 9.631], [-1.538, -9.345, 9.633], [-0.025, -5.071, 9.705], [-3.059, -5.059, 9.812], [-1.539, -6.03, 9.983], [-4.584, -6.025, 9.942], [-1.5, -11.259, 10.104], [-4.548, -11.268, 10.126], [-3.017, -0.03, 10.194], [-6.066, -0.036, 10.195], [-1.499, -2.942, 10.573], [-4.556, -2.904, 10.613], [-0.009, -8.926, 10.787], [-3.05, -9.082, 10.87], [-1.57, -6.538, 11.742], [-4.676, -6.494, 11.706], [-2.949, -0.895, 11.873], [-6.057, -0.859, 11.882], [-0.047, -7.78, 12.453], [-1.448, -2.296, 12.444], [-4.484, -2.14, 12.485], [-3.117, -9.651, 12.919], [-3.165, -6.061, 13.078], [-2.992, -3.71, 14.108], [-2.785, -11.724, 14.469], [-4.451, -7.95, 14.478], [-5.936, -3.248, 14.337], [-5.774, 0.085, 14.541], [-1.623, -7.924, 14.538], [-1.004, -10.18, 15.786], [-1.0, -5.49, 15.603], [-4.009, -1.663, 15.674], [-4.434, -5.526, 15.789], [-1.339, -1.578, 15.844], [-4.384, -10.114, 16.06], [-5.842, -3.394, 17.086], [-2.623, -3.775, 16.925], [-5.942, -7.816, 16.932], [-2.897, -7.899, 17.004], [-5.781, -12.203, 17.315], [-2.68, -11.962, 17.266], [-1.39, -5.892, 18.306], [-4.329, -5.982, 18.422], [-1.254, -9.861, 18.453], [-4.422, -9.823, 18.674], [-1.266, -1.713, 18.902], [-4.09, -1.774, 18.416], [-2.847, -3.879, 19.641], [-5.834, -4.011, 19.678], [-2.774, -8.007, 19.828], [-5.955, -7.782, 19.854], [-2.881, -11.739, 19.968], [-5.875, -11.808, 19.965]]}, "structure_relaxed_in_r2scan": {"lattice_angstrom": [[-6.077, 0.0, 0.0], [0.0, -12.256, 0.0], [-2.457, 4.698, 37.111]], "species": ["Pt", "Pt", "Sn", "Pt", "Sn", "Sn", "Pt", "Pt", "Pt", "Pt", "Pt", "Pt", "Pt", "Sn", "Pt", "Sn", "Sn", "Sn", "O", "O", "O", "O", "O", "O", "O", "O", "Ga", "Ga", "Ga", "Ga", "O", "O", "O", "O", "Ga", "Ga", "Ga", "Ga", "O", "O", "O", "O", "O", "O", "O", "O", "Ga", "Ga", "Ga", "Ga", "O", "O", "O", "O", "Ga", "Ga", "Ga", "Ga", "O", "O", "O", "O", "O", "O", "O", "O", "Ga", "Ga", "Ga", "Ga", "O", "O", "O", "O", "Ga", "Ga", "Ga", "Ga", "O", "O", "O", "O", "O", "O", "O", "O", "Ga", "Ga", "Ga", "Ga", "O", "O", "O", "O", "Ga", "Ga", "Ga", "Ga", "O", "O", "O", "O", "O", "O", "O", "O", "Ga", "Ga", "Ga", "Ga", "O", "O", "O", "O", "Ga", "Ga", "Ga", "Ga", "O", "O", "O", "O", "O", "O", "O", "O", "Ga", "Ga", "Ga", "Ga", "O", "O", "O", "O", "Ga", "Ga", "Ga", "Ga", "O", "O", "O", "O", "O", "O", "O", "O", "Ga", "Ga", "Ga", "Ga", "O", "O", "O", "O", "Ga", "Ga", "Ga", "Ga", "O", "O", "O", "O", "O", "O", "O", "O", "Ga", "Ga", "Ga", "Ga", "O", "O", "Ga", "Ga", "O", "O", "Ga", "Ga", "O", "O", "O", "O", "O", "O", "O", "O", "Sn", "Sn", "Sn", "Sn", "Sn", "Pt", "Pt", "Pt", "Pt", "Pt", "Pt", "Sn", "Sn", "Pt", "Pt", "Sn", "Pt", "Pt", "Pt", "Pt", "Pt", "Pt", "Pt", "Pt", "Sn", "Pt", "Sn", "Pt", "Sn", "Pt", "Pt", "Pt", "Pt", "Pt", "Pt"], "cartesian_positions_angstrom": [[-1.851, -6.437, -16.019], [-1.544, -10.55, -16.008], [-4.87, -10.416, -15.892], [-2.198, -2.135, -15.548], [-4.918, -2.594, -15.551], [-4.771, -6.413, -15.457], [-0.366, -8.311, -14.698], [-3.149, -8.503, -14.71], [-3.163, -4.637, -14.346], [-0.281, -0.285, -14.337], [-0.418, -4.575, -14.355], [-3.119, -11.97, -14.302], [-4.958, -10.121, -13.193], [-1.428, -2.504, -13.069], [-5.982, -6.63, -12.724], [-2.533, -6.884, -12.652], [-1.5, -10.688, -12.605], [-4.565, -0.766, -12.406], [-4.789, -8.404, -11.933], [-1.857, -8.773, -11.762], [-3.023, -2.08, -11.796], [-5.998, -2.104, -11.693], [-1.565, -11.812, -10.777], [-2.924, -6.18, -10.734], [-5.995, -6.035, -10.71], [-4.588, -12.134, -10.616], [-4.642, -8.87, -10.167], [-2.999, -2.789, -10.084], [-6.018, -2.852, -10.014], [-1.616, -8.967, -9.957], [-1.492, -3.813, -9.991], [-4.484, -3.824, -9.887], [-0.04, -9.877, -9.753], [-3.185, -9.88, -9.685], [-4.473, -5.743, -9.624], [-1.438, -5.72, -9.582], [-0.055, -11.778, -9.517], [-3.058, -11.769, -9.504], [-3.013, -1.418, -8.831], [-0.033, -1.434, -8.812], [-4.547, -7.559, -8.814], [-1.502, -7.568, -8.771], [-3.02, -5.504, -8.159], [-0.001, -5.495, -8.133], [-1.532, -11.628, -8.093], [-4.58, -11.651, -8.073], [-6.06, -7.366, -7.414], [-3.028, -7.369, -7.411], [-1.53, -1.267, -7.406], [-4.572, -1.248, -7.398], [-1.53, -3.191, -7.142], [-4.569, -3.175, -7.128], [-6.065, -9.283, -7.049], [-3.02, -9.281, -7.032], [-3.052, -4.188, -6.83], [-4.544, -10.285, -6.803], [-0.01, -4.184, -6.813], [-1.504, -10.287, -6.781], [-4.547, -7.005, -6.251], [-3.044, -0.923, -6.256], [-1.51, -7.004, -6.244], [-0.017, -0.92, -6.25], [-4.555, -10.765, -5.022], [-3.041, -4.616, -5.038], [-1.516, -10.776, -5.015], [-0.001, -4.619, -5.029], [-4.557, -7.505, -4.484], [-3.038, -1.377, -4.484], [-1.519, -7.505, -4.484], [0.0, -1.377, -4.484], [-4.557, -2.371, -4.196], [-3.038, -8.498, -4.196], [-1.519, -2.371, -4.196], [0.0, -8.498, -4.196], [-4.557, -4.28, -3.866], [-3.038, -10.408, -3.866], [-1.519, -4.28, -3.866], [0.0, -10.408, -3.866], [-4.557, -6.171, -3.178], [-3.038, -0.043, -3.178], [-1.519, -6.171, -3.178], [0.0, -0.043, -3.178], [-4.557, -10.242, -2.462], [-3.038, -4.115, -2.462], [-1.519, -10.242, -2.462], [0.0, -4.115, -2.462], [-4.557, -12.133, -1.775], [-3.038, -6.005, -1.775], [-1.519, -12.133, -1.775], [0.0, -6.005, -1.775], [-4.557, -1.787, -1.445], [-3.038, -7.915, -1.445], [-1.519, -1.787, -1.445], [0.0, -7.915, -1.445], [-4.557, -8.908, -1.156], [-3.038, -2.78, -1.156], [-1.519, -8.908, -1.156], [0.0, -2.78, -1.156], [-4.557, -5.652, -0.616], [-3.038, -11.78, -0.616], [-1.519, -5.652, -0.616], [0.0, -11.78, -0.616], [-4.557, -9.376, 0.616], [-3.038, -3.248, 0.616], [-1.519, -9.376, 0.616], [0.0, -3.248, 0.616], [-4.557, -6.119, 1.156], [-3.038, -12.247, 1.156], [-1.519, -6.119, 1.156], [0.0, -12.247, 1.156], [-4.557, -0.985, 1.445], [-3.038, -7.113, 1.445], [-1.519, -0.985, 1.445], [0.0, -7.113, 1.445], [-4.557, -2.894, 1.775], [-3.038, -9.022, 1.775], [-1.519, -2.894, 1.775], [0.0, -9.022, 1.775], [-4.557, -4.785, 2.462], [-3.038, -10.913, 2.462], [-1.519, -4.785, 2.462], [0.0, -10.913, 2.462], [-4.557, -8.857, 3.178], [-3.038, -2.729, 3.178], [-1.519, -8.857, 3.178], [0.0, -2.729, 3.178], [-4.557, -10.747, 3.866], [-3.038, -4.619, 3.866], [-1.519, -10.747, 3.866], [0.0, -4.619, 3.866], [-4.557, -0.401, 4.196], [-3.038, -6.529, 4.196], [-1.519, -0.401, 4.196], [0.0, -6.529, 4.196], [-4.557, -7.522, 4.484], [-3.038, -1.394, 4.484], [-1.519, -7.522, 4.484], [0.0, -1.394, 4.484], [-4.557, -4.263, 5.02], [-3.039, -10.401, 5.04], [-1.52, -4.265, 5.019], [-0.001, -10.402, 5.042], [-4.562, -8.032, 6.26], [-3.045, -1.82, 6.256], [-1.526, -8.034, 6.259], [-0.002, -1.826, 6.255], [-4.562, -4.751, 6.782], [-1.522, -4.749, 6.782], [-3.041, -10.832, 6.826], [-0.005, -10.827, 6.832], [-6.08, -5.762, 7.055], [-3.043, -5.753, 7.081], [-1.522, -11.817, 7.141], [-4.562, -11.811, 7.149], [-4.562, -1.468, 7.398], [-1.523, -1.478, 7.399], [-3.045, -7.679, 7.428], [-0.009, -7.685, 7.431], [-1.532, -3.375, 8.036], [-4.561, -3.377, 8.048], [-3.051, -9.55, 8.2], [-0.007, -9.547, 8.209], [-4.561, -7.494, 8.817], [-1.547, -7.484, 8.823], [-3.043, -1.302, 8.807], [-6.081, -1.306, 8.8], [-6.061, -3.203, 9.436], [-3.052, -3.196, 9.449], [-4.567, -9.356, 9.648], [-1.563, -9.353, 9.647], [-0.028, -5.095, 9.684], [-3.076, -5.083, 9.777], [-1.549, -6.037, 9.99], [-4.594, -6.052, 9.976], [-1.521, -11.274, 10.04], [-4.569, -11.284, 10.07], [-3.037, -0.035, 10.19], [-6.088, -0.042, 10.188], [-1.504, -2.966, 10.564], [-4.56, -2.918, 10.615], [-0.037, -8.937, 10.781], [-3.071, -9.106, 10.856], [-1.588, -6.552, 11.736], [-4.689, -6.536, 11.727], [-2.963, -0.919, 11.836], [-6.08, -0.879, 11.843], [-0.103, -7.808, 12.487], [-1.462, -2.312, 12.448], [-4.496, -2.136, 12.517], [-3.2, -9.661, 12.981], [-3.177, -6.084, 13.106], [-2.961, -3.72, 14.117], [-2.727, -11.685, 14.578], [-4.557, -7.933, 14.521], [-5.954, -3.281, 14.322], [-5.648, 0.138, 14.576], [-1.7, -7.913, 14.573], [-0.942, -10.144, 15.82], [-0.99, -5.512, 15.741], [-3.998, -1.7, 15.703], [-4.409, -5.508, 15.771], [-1.308, -1.528, 15.787], [-4.35, -10.083, 16.118], [-5.846, -3.344, 17.082], [-2.612, -3.778, 16.973], [-5.887, -7.748, 17.048], [-2.796, -8.004, 17.16], [-5.742, -12.22, 17.329], [-2.663, -11.988, 17.338], [-1.421, -5.916, 18.455], [-4.248, -5.964, 18.426], [-1.112, -9.902, 18.491], [-4.336, -9.813, 18.754], [-1.191, -1.694, 18.968], [-4.092, -1.78, 18.479], [-2.79, -3.808, 19.695], [-5.773, -4.028, 19.68], [-2.623, -8.141, 20.01], [-5.857, -7.742, 19.953], [-2.823, -11.776, 20.014], [-5.76, -11.812, 19.991]]}}], "notes_on_the_results": {"known_limit": "This design's search didn't favour stoichiometric faces.", "notes": ["in cell 1 the two interfaces together hold much more O than the semiconductor's formula gives, as the search could add and remove atoms; a real contact with less O to draw on could have another barrier", "the chemical potentials given are in the middle of the range that the two crystals allow; the search could add or remove atoms at those, as if from a reservoir, and the interface energy includes what that gained; had the two crystals been their only source, with pure elements left over, the same cells would give about 2.8 J/m², or less if those elements reacted in turn", "the valence edge is the highest level on the k-mesh, without spin–orbit coupling, so the gap and the hole barrier may be a little over this method's converged values"]}, "run_times": ["structure search with the learned potential PET-MAD (221 atoms): 1,126 s on 16 vCPUs (AMD EPYC).", "r²SCAN relaxation (221 atoms): 1,347 s on 16 vCPUs (Intel Xeon).", "r²SCAN single point (221 atoms): 663 s on 16 vCPUs (AMD EPYC)."]}